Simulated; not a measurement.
{"formula": "InSbSe", "space_group": "Cm", "property": "point defect", "of": {"defect": "As on Se's site", "site": ["Se", "2a", 0.4206, 0, 0.7426]}, "method": {"name": "HSE06 supercell at one k-point, with the atoms held where r²SCAN+rVV10 left them after a search in PBEsol, and corrected for its size", "program": "VASP 6.6.1, with our DFT code for the band gap and the permittivities, and pydefect 0.10.1 for the correction"}, "notes": ["Charges from +1 to −1 were calculated, in a supercell of 48 atoms whose images lie 10.6 Å apart. There, at one mean-value k-point, away from Γ, VASP relaxed eleven defect structures with PBEsol, and then, with r²SCAN+rVV10, the best at each charge that the defect held. A relaxation stops, often at its first step in the second functional, once it is predicted to gain under 4 meV more in the first or 8 meV in the second, and that gain is counted. One that runs out of steps may have up to 50 meV left. The size correction (after Kumagai and Oba) uses a static permittivity of 8.2 to 11.4 by axis. Of two sites it is on the one that is lowest at a charge of −1, by 0.12 eV in PBEsol. Its other charges were started only there, and on another site its levels may differ.", "Only the nearest neighbours are listed, so longer bonds may be left out.", "The remaining notes are on the crystal's structure and ground state.", "The gap in r²SCAN+rVV10 is typically 20 to 30% too narrow, by our tests."], "structure": {"cell": {"a": 15.952, "b": 4.063, "c": 6.801, "beta": 114.14}, "sites": [["In", "2a", 0, 0, 0], ["In", "2a", 0.4903, 0, 0.4518], ["Sb", "2a", 0.1882, 0, 0.2714], ["Sb", "2a", 0.6816, 0, 0.5589], ["Se", "2a", 0.4206, 0, 0.7426], ["Se", "2a", 0.8943, 0, 0.2162]], "relaxed_in": "r²SCAN+rVV10", "starting_structure": "a calculated one from the Alexandria database"}, "values": {"host_band_gap_eV": 1.51, "stable_charges": [1, -1], "further_charges_may_be_stable": true, "transition_levels": [{"charges": "+1/-1", "above_valence_band_eV": 0.32, "below_conduction_band_eV": 1.19}]}, "ground_state": {"method": "r²SCAN+rVV10", "program": "our DFT code", "energy_above_hull_meV_per_atom": 29, "magnetic_order": "none"}, "notes_on_the_results": {"notes": ["VASP then ran HSE06 on three of the defect's structures and on the perfect cell, with the atoms held. Those are the states that were stable in r²SCAN or might become so, and the hybrid hasn't tested any other charge. The valence-band top is the perfect cell's highest level, moved by r²SCAN's step from its k-point to the true top, and the gap of 1.5 eV is HSE06's by our DFT code. These values leave out spin–orbit coupling, which narrows the ground state's gap by 0.05 eV.", "As the Fermi level rises through the gap, the defect's charge goes from +1 to −1. (+1/−1) lies 0.32 eV above the valence-band top and 1.19 eV below the conduction-band bottom. It takes more than one electron at once, but there the charge 0 lies 0.01 eV higher, so near that a negative U isn't shown.", "Counting from the valence-band top, the study from r²SCAN+rVV10's energies, in the same gap, has (+1/−1) at 0.24 eV.", "At a charge of −1, it has 3 In at 2.60 Å, where Se had 3 In at 2.64 Å, and lies 0.3 Å off the site. At a charge of +1, it has 3 In at 2.62 to 2.66 Å and 1 Sb at 2.75 Å, where Se had 3 In at 2.64 Å, and lies 0.3 Å off the site, and one Sb atom has moved 1.3 Å off its site."], "on_the_method": {"known_error": "Only two deep acceptors' levels were checked, which were 0.06 and 0.13 eV deeper than measured."}}, "run_times": {"this_property": ["Our DFT code, r²SCAN single point, 2 runs (6 atoms): 10 s (48 k-points) and 21 s (192 k-points) on 4 vCPUs (AMD EPYC).", "Our DFT code, r²SCAN single point with band energies, 3 runs (6 atoms, 48 k-points): from 8 s (bands at 17 k-points) to 13 s (bands at 91 k-points) on 4 vCPUs (AMD EPYC), summing to 30 s.", "Our DFT code, HSE06 single point with band energies (6 atoms, 80 k-points, bands at 6 k-points): 2.9 min on 16 vCPUs (AMD EPYC).", "Our DFT code, r²SCAN single point with band energies (6 atoms, 135 k-points, bands at 4 k-points): 12 s on 4 vCPUs (AMD EPYC).", "Our DFT code, r²SCAN DFPT Γ-point phonons, permittivity and Born charges with their ground state (6 atoms, 80 k-points, 280-point k-mesh for the density and further k-points of its own for the field's response): 49 s on 16 vCPUs (AMD EPYC).", "pydefect, finite-size charge corrections, 12 runs: 2 to 3 s each on 4 vCPUs, summing to 29 s.", "Its runs, timed or not, include those on the perfect crystal, and the semilocal search for the defect's structures."]}}